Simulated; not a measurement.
{"formula": "Li2C2N8·2H2O", "space_group": "P-1", "property": "electronic permittivity and Born charges", "method": {"name": "HSE06 perturbation theory, with the ions held, on the structure from r²SCAN+rVV10", "program": "dft", "known_error": "In our tests of HSE06 on 19 crystals without moments, the electronic permittivity was typically 2% from the measured one, and at worst 35% too low, but no tested crystal was molecular or hydrogen-bonded."}, "notes": ["The indices and the reflectance, at normal incidence, hold well below the gap and above the vibrations, and the polarisability is by Clausius and Mossotti's relation. A single permittivity is a mean over directions, and the single index and the reflectance follow from the mean electronic permittivity. The principal indices are listed lowest first, and the birefringence is their spread.", "Tensors have x along a and y in the plane of a and b, and a Born tensor is that of the atom at its site's listed position, with a row for each direction of the field. An element's sites are numbered in the structure's order.", "The structure's stability wasn't tested in HSE06.", "The remaining notes are on the crystal's structure and ground state.", "The gap in r²SCAN+rVV10 is typically 20 to 30% too narrow, by our tests."], "structure": {"cell": {"a": 3.322, "b": 7.319, "c": 7.391, "alpha": 83.17, "beta": 87.87, "gamma": 80.76}, "sites": [["Li", "2i", 0.0634, 0.133, 0.2806], ["C", "2i", 0.0447, 0.5784, 0.4377], ["O", "2i", 0.4629, 0.7709, 0.8414], ["N", "2i", -0.0026, 0.7542, 0.4775], ["N", "2i", 0.1125, 0.8517, 0.3259], ["N", "2i", 0.1874, 0.5664, 0.2673], ["N", "2i", 0.2259, 0.7398, 0.2015], ["H", "2i", 0.4027, 0.7683, 0.9742], ["H", "2i", 0.4324, 0.3597, 0.1799]], "relaxed_in": "r²SCAN+rVV10", "starting_structure": "a calculated one from the Materials Cloud three-dimensional crystals database, as copied in the data set Massive Atomic Diversity"}, "values": {"electronic_permittivity": 2.46, "refractive_index": 1.57, "principal_refractive_indices": [1.411, 1.601, 1.684], "birefringence": 0.273, "reflectance_below_the_gap": 0.049, "electronic_polarisability_Å3_per_formula_unit": 13.8, "electronic_permittivity_tensor": [[2.11, 0.1, -0.27], [0.1, 2.64, -0.1], [-0.27, -0.1, 2.64]], "born_charges_e": [{"site": "Li", "mean": 1.1, "tensor": [[0.96, 0.06, -0.01], [0.01, 1.35, 0.05], [-0.01, -0.03, 0.98]]}, {"site": "C", "mean": 0.36, "tensor": [[0.32, 0.1, -0.11], [0.07, 0.37, -0.16], [-0.1, -0.18, 0.39]]}, {"site": "O", "mean": -1.3, "tensor": [[-1.03, 0.16, 0.27], [0.11, -1.25, -0.17], [0.2, -0.39, -1.62]]}, {"site": "N1", "mean": -0.46, "tensor": [[-0.33, -0.02, 0.1], [0.06, -0.36, -0.31], [0.15, 0.01, -0.68]]}, {"site": "N2", "mean": -0.31, "tensor": [[-0.21, -0.06, -0.01], [-0.11, -0.62, 0.22], [-0.03, 0.09, -0.1]]}, {"site": "N3", "mean": -0.48, "tensor": [[-0.31, 0.14, 0.05], [0.05, -0.8, -0.05], [0.04, -0.37, -0.33]]}, {"site": "N4", "mean": -0.33, "tensor": [[-0.27, -0.06, 0.2], [0.03, 0.04, 0.05], [0.2, 0.19, -0.75]]}, {"site": "H1", "mean": 0.77, "tensor": [[0.44, -0.02, -0.39], [0, 0.25, -0.01], [-0.32, 0.12, 1.61]]}, {"site": "H2", "mean": 0.65, "tensor": [[0.43, -0.3, -0.1], [-0.23, 1.02, 0.38], [-0.12, 0.56, 0.5]]}]}, "ground_state": {"method": "r²SCAN+rVV10", "program": "dft", "energy_above_hull_meV_per_atom": 181, "magnetic_order": "none"}, "notes_on_the_results": {"notes": ["Light that passes straight through the layers has indices of 1.439 and 1.629, which differ by 0.189."]}, "run_times": {"this_property": ["HSE06 single point (18 atoms, 16 k-points): 7 s on 16 vCPUs (AMD EPYC).", "HSE06 DFPT permittivity and Born charges with their ground state (18 atoms, 16 k-points, further k-points of its own for the field's response): 34 s on 16 vCPUs (AMD EPYC).", "Together these used 11 vCPU-minutes."]}}